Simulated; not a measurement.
{"title": "The residual resistivity of Ta (bcc) with Br on sites of Ta, 6.0 for each 100 of all its sites", "composition, at.%": {"Ta": 94.0, "Br": 6.0}, "the perfect crystal": "Ta (bcc), Im-3m (229)", "series": ["The residual resistivity of Ta (bcc) with Br on sites of Ta", "The residual resistivity of Ta (bcc) with defects, about 6 for each 100 of all the crystal's sites", "The residual resistivity of metals with Br on sites of the host, about 6 for each 100 of all the crystal's sites"], "method": "The Kubo–Greenwood formula, summed by our own script on the levels and velocities of plane-wave PAW DFT in VASP 6.6.1, in r²SCAN, PBEsol and LDA, all on structures that PBEsol relaxed at 400 eV on 2×2×2 k-points. Each method has one self-consistent run on each cell, on 8 other inequivalent k-points, at 400 eV, with a Gaussian smearing of 0.1 eV and the PBE PAW datasets Br and Ta. The runs have no spin, and no moments were tried. A periodic cell conducts perfectly by itself, so each one's conductivity, as a mean over directions, was summed with an added scattering rate η of 0.1 to 0.5 eV (a Lorentzian's half width), and fitted to 1/(ρ + aη) + cη. The result is the cells' mean ρ, and the extrapolation is our own. The atoms are at rest, so it leaves out phonons, as well as grain boundaries, surfaces, spin–orbit coupling and localisation beyond the cell.", "structures found by": "Three supercells of different shapes each had 200 Ta sites. In each, 12 random Ta atoms were replaced by Br. Each cell was shaken and relaxed on the learned potential PET-MAD, and PBEsol then relaxed its atoms and its cell. The disorder is frozen in, and wasn't annealed. We didn't calculate whether the crystal would hold so much, or would hold it in this form, so a real film may instead have other defects, clusters or a second phase.", "our tests": "We compared about 680 of our results with about 3 defects for each 100 sites, in PBEsol, with the dilute limit by another method and program, which they needn't match exactly. In hosts with ample carriers, about 530 defects with no spin gave a median of 0.99 times that limit, with four fifths between 0.78 and 1.22 times, and all between 0.3 and 2.5. Another 70 weak scatterers, whose limit is under 5 µΩ·cm, gave 0.8 to 2.3 times, and 34 that were run with spin 0.2 to 1.9. In semimetals and other hosts with few carriers, 46 gave 0.1 to 3.3 times. That leaves out the cases that we call unresolved and ten whose guests lay in another place, and no larger amount was compared. The functionals share these errors, so their spread is no bound on them.", "lab check": "This method narrowly passed its lab check on crystals. r²SCAN (or PBEsol, for three with moments) was off by a factor of 1.32 on average, where our limit for passing is 1.35, against the measured residual resistivities of 21 crystals with 2 to 26% of vacancies or solutes. It gave 0.6 to 1.3 times the measured value, but 3.5 times for one nitride whose perfect crystal is unstable. It put in the right order all ten pairs that differ only in amount, and whose measured values differ by over 20%. None had interstitials or exchanged atoms, and none was of NiAl, TiN, Ru, Mo, Rh or Ir.", "results": {"r²SCAN": {"the residual resistivity, in µΩ·cm": 46.6, "the same from each cell alone, µΩ·cm": [50.2, 43.2, 46.5], "the same from η of 0.2 to 0.6 eV, µΩ·cm": 47.6, "the same for the perfect crystal, which should give zero, µΩ·cm": 0.0, "states at the Fermi level, per eV and atom": 1.0, "the perfect crystal's states there": 1.2}, "PBEsol": {"the residual resistivity, in µΩ·cm": 43.6, "the same from each cell alone, µΩ·cm": [46.4, 40.7, 43.6], "the same from η of 0.2 to 0.6 eV, µΩ·cm": 44.5, "the same for the perfect crystal, which should give zero, µΩ·cm": 0.0, "states at the Fermi level, per eV and atom": 1.1, "the perfect crystal's states there": 1.3}, "LDA": {"the residual resistivity, in µΩ·cm": 42.6, "the same from each cell alone, µΩ·cm": [45.3, 40.0, 42.6], "the same from η of 0.2 to 0.6 eV, µΩ·cm": 43.6, "the same for the perfect crystal, which should give zero, µΩ·cm": 0.0, "states at the Fermi level, per eV and atom": 1.1, "the perfect crystal's states there": 1.3}}, "the methods' range, as % of their mean": 9, "the resistivity over the number of defects for each 100 of all the sites, µΩ·cm": {"r²SCAN": 7.8, "PBEsol": 7.3, "LDA": 7.1}, "each element's rough share of the states at the Fermi level within the atoms' spheres, in r²SCAN, %": {"Ta": 99, "Br": 1}, "the relaxed cells, in PBEsol": {"density, g/cm³": 16.4, "the perfect crystal's density, g/cm³": 17.1, "swelling over the perfect crystal with as many sites, % by volume (unsure by 0.5 points or more)": 0.8, "the largest principal strain of any cell against the perfect crystal, at equal volumes, % (unsure by up to 2 points)": 0.5, "rms move of the atoms from their sites, Å": 0.13, "shortest and typical distance from an atom of the first element to the nearest of the second, Å": {"Br–Br": [3.21, 3.77], "Br–Ta": [2.57, 2.64], "Ta–Ta": [2.65, 2.78]}}, "the first cell": {"vectors, Å": [[-3.306, -6.562, -13.13], [3.31, -13.117, 6.561], [-14.768, -1.624, 4.888]], "atoms, Å": [["Br", -4.9, -17.94, -4.61], ["Br", -8.02, -17.83, 1.76], ["Br", -1.67, -14.66, -1.97], ["Br", 0.11, -13.21, 0.35], ["Br", -10.27, -9.82, -0.28], ["Br", -9.42, -6.6, 0.16], ["Br", -9.72, -12.81, 6.48], ["Br", -1.42, -5.34, -1.63], ["Br", 0.01, -9.62, 3.32], ["Br", -4.82, -8.32, 5.22], ["Br", -1.99, -4.65, 1.62], ["Br", -11.43, -4.63, 4.95], ["Ta", -9.87, -19.69, -3.31], ["Ta", -8.26, -18.03, -4.95], ["Ta", -6.46, -16.47, -6.55], ["Ta", -6.6, -19.69, -3.29], ["Ta", -3.27, -16.37, -6.5], ["Ta", -1.63, -14.74, -8.18], ["Ta", -1.59, -18.03, -4.92], ["Ta", -14.79, -14.78, -4.97], ["Ta", -13.13, -13.13, -6.59], ["Ta", -14.8, -18.03, -1.68], ["Ta", -13.13, -16.41, -3.31], ["Ta", -11.48, -14.77, -4.96], ["Ta", -9.86, -13.1, -6.57], ["Ta", -8.19, -11.43, -8.23], ["Ta", -6.64, -9.75, -9.8], ["Ta", -4.99, -8.12, -11.51], ["Ta", -13.14, -19.69, -0.04], ["Ta", -11.49, -18.04, -1.66], ["Ta", -9.86, -16.39, -3.29], ["Ta", -8.19, -14.77, -4.91], ["Ta", -6.54, -13.07, -6.55], ["Ta", -4.94, -11.47, -8.16], ["Ta", -3.3, -9.86, -9.9], ["Ta", -8.22, -18.04, -1.73], ["Ta", -6.61, -16.34, -3.26], ["Ta", -4.93, -14.68, -4.91], ["Ta", -3.28, -13.11, -6.58], ["Ta", -1.67, -11.48, -8.24], ["Ta", -4.91, -18.01, -1.61], ["Ta", -3.25, -16.35, -3.24], ["Ta", -1.65, -14.75, -4.96], ["Ta", 0.04, -16.41, -3.28], ["Ta", -16.53, -9.86, -6.61], ["Ta", -14.8, -8.19, -8.24], ["Ta", -14.81, -11.49, -4.95], ["Ta", -13.1, -9.83, -6.55], ["Ta", -11.52, -8.2, -8.22], ["Ta", -14.76, -14.74, -1.67], ["Ta", -13.16, -13.16, -3.35], ["Ta", -11.5, -11.5, -4.95], ["Ta", -9.84, -9.84, -6.6], ["Ta", -8.24, -8.16, -8.21], ["Ta", -6.56, -6.58, -9.83], ["Ta", -13.12, -16.39, -0.03], ["Ta", -11.51, -14.78, -1.68], ["Ta", -9.86, -13.13, -3.3], ["Ta", -8.21, -11.48, -4.94], ["Ta", -6.57, -9.81, -6.56], ["Ta", -4.93, -8.21, -8.21], ["Ta", -3.31, -6.57, -9.86], ["Ta", -11.55, -18.04, 1.61], ["Ta", -9.86, -16.44, -0.02], ["Ta", -8.23, -14.76, -1.63], ["Ta", -6.59, -13.09, -3.28], ["Ta", -4.93, -11.42, -4.92], ["Ta", -3.29, -9.82, -6.58], ["Ta", -1.68, -8.22, -8.24], ["Ta", -6.55, -16.38, -0.06], ["Ta", -4.98, -14.73, -1.65], ["Ta", -3.33, -13.02, -3.32], ["Ta", -1.65, -11.45, -4.95], ["Ta", -3.26, -16.4, 0.0], ["Ta", 0.04, -13.08, -3.39], ["Ta", 0.01, -16.49, 0.01], ["Ta", -14.8, -8.21, -4.99], ["Ta", -13.19, -6.56, -6.62], ["Ta", -14.79, -11.49, -1.7], ["Ta", -13.17, -9.85, -3.36], ["Ta", -11.5, -8.25, -4.97], ["Ta", -9.88, -6.56, -6.62], ["Ta", -13.11, -13.1, -0.05], ["Ta", -11.55, -11.58, -1.75], ["Ta", -9.86, -9.85, -3.35], ["Ta", -8.23, -8.19, -4.93], ["Ta", -6.58, -6.55, -6.56], ["Ta", -4.93, -4.98, -8.2], ["Ta", -13.06, -16.36, 3.27], ["Ta", -11.48, -14.78, 1.63], ["Ta", -9.84, -13.2, -0.01], ["Ta", -8.19, -11.49, -1.64], ["Ta", -6.58, -9.82, -3.28], ["Ta", -4.94, -8.2, -4.92], ["Ta", -3.29, -6.58, -6.58], ["Ta", -9.87, -16.39, 3.29], ["Ta", -8.19, -14.73, 1.63], ["Ta", -6.58, -13.09, -0.01], ["Ta", -4.93, -11.46, -1.66], ["Ta", -3.28, -9.81, -3.29], ["Ta", -1.64, -8.19, -4.94], ["Ta", -6.51, -16.34, 3.33], ["Ta", -4.91, -14.75, 1.61], ["Ta", -3.34, -13.13, -0.02], ["Ta", -1.64, -11.41, -1.67], ["Ta", -14.75, -11.47, 1.59], ["Ta", -1.66, -14.81, 1.68], ["Ta", 1.72, -14.85, 1.68], ["Ta", -16.44, -6.56, -3.34], ["Ta", -14.79, -8.21, -1.72], ["Ta", -13.18, -6.54, -3.36], ["Ta", -13.14, -9.84, -0.08], ["Ta", -11.59, -8.11, -1.84], ["Ta", -9.85, -6.6, -3.37], ["Ta", -8.19, -4.9, -4.94], ["Ta", -13.11, -13.15, 3.24], ["Ta", -11.47, -11.49, 1.64], ["Ta", -8.2, -8.22, -1.69], ["Ta", -6.59, -6.55, -3.29], ["Ta", -4.93, -4.93, -4.92], ["Ta", -11.38, -14.77, 4.9], ["Ta", -9.82, -13.1, 3.19], ["Ta", -8.18, -11.45, 1.61], ["Ta", -6.51, -9.82, -0.01], ["Ta", -4.92, -8.16, -1.67], ["Ta", -3.3, -6.55, -3.32], ["Ta", -1.64, -4.93, -4.99], ["Ta", -13.14, -3.36, -0.01], ["Ta", -8.21, -14.77, 4.9], ["Ta", -6.56, -13.09, 3.26], ["Ta", -4.91, -11.46, 1.61], ["Ta", -3.24, -9.82, -0.03], ["Ta", -1.62, -8.23, -1.65], ["Ta", -4.9, -14.72, 4.9], ["Ta", -3.27, -13.1, 3.23], ["Ta", -1.7, -11.49, 1.57], ["Ta", 0.02, -9.81, -0.06], ["Ta", -1.66, -14.71, 4.88], ["Ta", 0.02, -13.16, 3.27], ["Ta", 1.63, -11.48, 1.65], ["Ta", -14.78, -4.92, -1.7], ["Ta", -14.68, -8.25, 1.52], ["Ta", -13.18, -6.58, -0.06], ["Ta", -11.5, -4.91, -1.61], ["Ta", -13.08, -9.84, 3.22], ["Ta", -11.46, -8.18, 1.64], ["Ta", -8.24, -4.88, -1.69], ["Ta", -6.6, -3.27, -3.29], ["Ta", -11.52, -11.52, 4.87], ["Ta", -9.79, -9.83, 3.3], ["Ta", -8.07, -8.24, 1.75], ["Ta", -6.53, -6.54, -0.01], ["Ta", -4.99, -4.9, -1.65], ["Ta", -3.33, -3.29, -3.3], ["Ta", -11.49, -14.78, 8.15], ["Ta", -8.12, -11.43, 4.84], ["Ta", -6.48, -9.82, 3.26], ["Ta", -4.89, -8.16, 1.57], ["Ta", -3.29, -6.54, -0.02], ["Ta", -8.19, -14.81, 8.21], ["Ta", -6.53, -13.11, 6.54], ["Ta", -4.87, -11.51, 4.91], ["Ta", -3.32, -9.81, 3.23], ["Ta", -1.66, -8.22, 1.59], ["Ta", 0.16, -6.65, 0.04], ["Ta", -3.26, -13.1, 6.51], ["Ta", -1.63, -11.46, 4.79], ["Ta", -0.01, -13.06, 6.5], ["Ta", 1.66, -11.48, 4.92], ["Ta", -14.75, -4.93, 1.64], ["Ta", -13.02, -6.59, 3.21], ["Ta", -11.48, -4.93, 1.52], ["Ta", -9.86, -3.18, -0.01], ["Ta", -13.05, -9.86, 6.54], ["Ta", -11.45, -8.27, 4.88], ["Ta", -9.81, -6.58, 3.34], ["Ta", -8.17, -4.86, 1.7], ["Ta", -6.6, -3.26, -0.02], ["Ta", -11.43, -11.47, 8.22], ["Ta", -9.82, -9.83, 6.54], ["Ta", -8.22, -8.18, 4.9], ["Ta", -6.53, -6.52, 3.26], ["Ta", -4.94, -4.89, 1.62], ["Ta", -3.4, -3.17, -0.1], ["Ta", -1.68, -1.59, -1.67], ["Ta", -9.85, -13.14, 9.87], ["Ta", -8.16, -11.48, 8.23], ["Ta", -6.59, -9.88, 6.57], ["Ta", -3.22, -6.57, 3.27], ["Ta", -0.18, -3.29, -0.06], ["Ta", -1.59, -8.16, 4.97], ["Ta", 0.03, -6.51, 3.27], ["Ta", -13.19, -3.29, 3.22], ["Ta", -13.07, -6.6, 6.5], ["Ta", -9.81, -3.28, 3.22], ["Ta", -8.2, -1.61, 1.62], ["Ta", -8.1, -4.91, 4.9], ["Ta", -6.54, -3.23, 3.27], ["Ta", -4.94, -1.63, 1.6], ["Ta", -0.02, -0.04, -0.01]]}, "run_times": ["relaxations with the learned potential PET-MAD, and not DFT, 4 runs (200 atoms): 30 to 104 s each on 4 vCPUs (AMD EPYC, Intel Xeon).", "PBEsol relaxation, in VASP, 9 runs (200 atoms): 259 to 6,607 s each on 32 vCPUs (AMD EPYC, Intel Xeon).", "r²SCAN single point with optical matrix elements, in VASP, 6 runs (200 atoms): 1,997 to 3,719 s each on 32 vCPUs (AMD EPYC, Intel Xeon).", "PBEsol single point with optical matrix elements, in VASP, 6 runs (200 atoms): 925 to 2,784 s each on 32 vCPUs (AMD EPYC, Intel Xeon).", "LDA single point with optical matrix elements, in VASP, 6 runs (200 atoms): 1,363 to 3,027 s each on 32 vCPUs (AMD EPYC, Intel Xeon)."]}